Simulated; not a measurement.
{"formula": "Li3Y3NpTe8", "space_group": "R-3m", "property": "relaxed structure and formation energy", "method": {"name": "r²SCAN+rVV10", "program": "dft", "known_error": "On compounds of Pa to Cm in our tests, with or without rVV10, it missed over 50 measured formation enthalpies by 0.07 to 0.08 eV per atom and 147 volumes by 2.2% on average."}, "notes": ["A learned potential took the relaxation's first steps, and DFT finished it. No distortion of lower symmetry was looked for, except any that an order of spins or orbitals brings, so the crystal may be unstable against one.", "The values with spin–orbit coupling rest on a further run, with no atom moved and the spins started along c. All the others leave it out. With Pa to Cm we haven't tested the coupling's effect on the formation energy against measurement, and it can differ much between functionals and between programs.", "The hull is built from a list of measured and predicted phases of these elements, in the same method. Most of those were relaxed by a learned potential and then loosely by DFT, which in a few left the potential's cell as it was.", "In our tests the cohesive energies of 22 transition metals missed by 0.4 eV per atom on average, and a compound carries its elements' errors in proportion.", "In our tests the cohesive energies of Th to Cm missed by up to 1 eV per atom.", "A label such as Te1 counts that element's sites, in the structure's order.", "The formation energy is relative to bcc Li, hcp Y (ferromagnetic in r²SCAN+rVV10, unlike the real metal; the moments lower that metal by about 40 meV per Y atom), α-Np and trigonal Te.", "Our list of phases has no other structure of this formula, so none was compared.", "A partly filled 5f shell has several states in r²SCAN, and a calculation can end in one that is up to 0.1 eV per atom above the lowest, with another gap and another ranking of the magnetic orders.", "The moments on neptunium are the spins alone, without the orbital moment, which opposes the spin and is usually as large or larger. The real moments on neptunium, and their order, may be quite different, or they may vanish.", "Neptunium has no stable isotope, so this crystal is radioactive.", "Its gap is called direct or indirect in the zone of the magnetic cell, which is twice as large as the crystal's primitive cell and folds its bands.", "With moments on an open 5f shell, the gap in r²SCAN+rVV10 was typically one to two thirds of HSE06's in our tests, both without spin–orbit coupling, which may narrow them.", "With spin–orbit coupling a gap in r²SCAN+rVV10 is usually too narrow, so it needn't be nearer the real one than the gap without.", "r²SCAN+rVV10 can choose the wrong magnetic order, or give one to a crystal that really has none."], "caution": "Some of these results are doubtful; see the notes after them.", "values": {"formation_energy_eV_per_atom": -1.427, "energy_above_hull_meV_per_atom": 39, "cohesive_energy_eV_per_atom": 4.28, "band_gap_eV": 0.89, "gap_is_direct": false, "least_direct_gap_eV": 0.97, "density_g_per_cm3": 5.64, "volume_Å3_per_atom": 30.34, "magnetic_order": "antiferromagnetic", "kind_of_order_is_decided_in_this_method": false, "net_moment_μB_per_formula_unit": 0.0, "formation_energy_with_spin_orbit_eV_per_atom": -1.419, "band_gap_with_spin_orbit_eV": 0.72, "dimensions_of_bonding": 3, "is_polar": false, "nearest_neighbours_Å": {"Li–Te": 3.03, "Np–Te": 3.06, "Y–Te": 3.07}, "neighbours": {"Li": "6 Te (2 at 3.03 and 4 at 3.04 Å) [LiTe₆ octahedron]", "Y": "6 Te (4 at 3.07 and 2 at 3.08 Å) [YTe₆ octahedron]", "Np": "6 Te at 3.06 Å [NpTe₆ octahedron]", "Te1": "3 Li at 3.03 Å and 3 Y at 3.08 Å", "Te2": "2 Li at 3.04 Å, 1 Np at 3.06 Å and 2 Y at 3.07 Å"}, "lowest_mixture_of_other_formulas": [{"formula": "LiYTe2", "space_group": "R-3m", "share_of_atoms": 0.8, "formation_energy_eV_per_atom": -1.532, "structure_is_by_analogy": true}, {"formula": "NpTe2", "space_group": "Immm", "share_of_atoms": 0.2, "formation_energy_eV_per_atom": -1.203, "structure_is_by_analogy": true}], "energy_above_that_mixture_meV_per_atom": 39}, "structure": {"cell": {"a": 8.667, "c": 20.987}, "sites": [["Li", "9d", 0.5, 0, 0.5], ["Y", "9e", 0.5, 0, 0], ["Np", "3a", 0, 0, 0], ["Te", "6c", 0, 0, 0.2481], ["Te", "18h", 0.1662, 0.8338, 0.0846]], "relaxed_in": "r²SCAN+rVV10", "before_relaxation": {"source": "a calculated one from the Alexandria database", "space_group": "R-3m", "cell": {"a": 8.701, "c": 21.203}, "sites": [["Li", "9d", 0.5, 0, 0.5], ["Y", "9e", 0.5, 0, 0], ["Np", "3a", 0, 0, 0], ["Te", "6c", 0, 0, 0.248], ["Te", "18h", 0.1659, 0.8341, 0.0842]]}}, "notes_on_the_results": {"notes": ["Through its 6 Te, Li shares edges with 4 Li, 4 Y and 2 Np, and corners with 6 Y. Through its 6 Te, Y shares edges with 4 Li, 4 Y and 2 Np, and corners with 6 Li. Through its 6 Te, Np shares edges with 6 Li and 6 Y.", "The magnetic order is undecided, since the states that were compared may fill their orbitals differently.", "Its band edges weren't searched for again with spin–orbit coupling, so its gap with that may be too wide."]}, "run_times": {"relaxation_and_ground_state": ["The learned potential PET-OMat, first guess at the structure, which DFT may not use (15 atoms): 8 s on 4 vCPUs (AMD EPYC).", "r²SCAN+rVV10 single point, 2 runs (15 atoms, spin-polarised): 1.9 min (50 k-points, light settings) and 2.0 min (3×3×3 k-mesh) on 4 vCPUs (Intel Xeon).", "r²SCAN+rVV10 single point, 10 runs (spin-polarised): from 31 s (15 atoms, 50 k-points, light settings) to 3.5 min (30 atoms, 64 k-points, light settings) on 16 vCPUs, summing to 18 min.", "r²SCAN+rVV10 relaxation, 4 runs (spin-polarised): from 2.4 min (15 atoms, 108 k-points, 4 steps) to 10 min (30 atoms, 24 k-points, 5 steps) on 16 vCPUs (Intel Xeon), summing to 20 min.", "r²SCAN+rVV10 single point with band energies, 4 runs (30 atoms, spin-polarised): from 2.7 min (18 k-points, bands at 15 k-points) to 8.8 min (64 k-points, bands at 79 k-points) on 16 vCPUs (Intel Xeon), summing to 23 min.", "r²SCAN+rVV10+SOC single point with band energies (30 atoms, 18 k-points, bands at 15 k-points): 21 min on 16 vCPUs (Intel Xeon).", "Together these used 22 vCPU-hours."]}}